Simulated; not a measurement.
{"material": "amorphous Si₀.₇Al₀.₃O₁.₃₅N₀.₃₄ on GaN", "family": "amorphous insulators on GaN and silicon carbide", "design": {"channel": "GaN", "host": "Si", "guest": "Al", "share": 0.3, "nitrogen": 0.2}, "what": "band alignment of amorphous Si₀.₇Al₀.₃O₁.₃₅N₀.₃₄ on GaN(0001)", "method": "The line-up is the mean of 10 stacks in r²SCAN, and the insulator's edges are the median of 6 vibrating cells in dielectric-dependent PBE0. All were quenched with the learned potential PET-MAD. The channel's edges are HSE06's, with spin–orbit coupling. The code is our DFT code, but for the channel's lattice and spin–orbit shift and the permittivity, which are VASP's. The interfaces are abrupt, with no interlayer. A stack has a gap if r²SCAN gives it over 0.3 eV at its one k-point. The others are averaged in, and the barriers are unsound if they are the majority. The optical permittivity is from r²SCAN in VASP.", "check_against_measurements": {"summary": "Barriers for holes were compared with 18 photoemission values from three groups, mostly of simple oxides on GaN. A change of insulator within one group's values was 0.63 eV off, against 1.03 eV for predicting no change, but among the metal oxides alone it was hardly better than predicting no change. Barriers for electrons failed the same check (1.6 eV off, no better than no change), and oxynitrides, the interface's own dipole and the other properties are unchecked.", "properties": {"barrier for holes": {"bar": "missed, with an error in a change of 0.63 eV, where 0.5 was allowed and predicting no change gives 1.03", "least_change_taken_as_resolved": "0.65 eV"}}, "failed": {"barrier for electrons": "an error in a change of 1.63 eV, against a bar of 0.50 and 1.60 for predicting no change"}}, "known_limit": "Against 12 measured cases on GaN and SiC, ten of this method's conduction edges were within about 0.8 eV, as often high as low. MgO's was about 3 eV too low, and that of an oxide of Al and Ti 1.5 eV too high. So a change in the barrier for electrons between insulators was no better than predicting none.", "caveats": ["By our own rule, a cell is partly crystallised if its cations' strongest Bragg peak is over half a perfect crystal's. Glassy ones have 0.15 to 0.4 of it, and some lie between.", "The hybrid's gaps of these glasses can miss those of real films by about 2 eV either way. Silica's is 9.9 eV against a measured 8.9 (Afanas'ev and Stesmans, 2000), and MgO's barriers on GaN are 2.3 eV for holes and 0.1 for electrons, against a measured 1.2 and 2.8 (Supardan and colleagues, 2019)."], "against_photoemission": "This very pair wasn't compared. In the check's SiO₂ on GaN, the barrier for holes is within 0.1 eV of the median of 2 series of measurements (whose values span 1.2 eV). Nitrogen moves the valence edge, and this design may miss by another amount.", "percent_of_stacks_with_a_gap": 70.0, "channel_gap_ev": 3.154, "values": {"electron_barrier_ev": 3.638, "hole_barrier_ev": 0.472, "insulator_gap_ev": 7.264, "density_g_cm3": 2.465, "optical_permittivity": 2.528}, "standard_errors_of_sampling": {"electron_barrier_ev": 0.162, "hole_barrier_ev": 0.169, "insulator_gap_ev": 0.123, "density_g_cm3": 0.019, "optical_permittivity": 0.014}, "partly_crystallised_but_counted_with_the_rest": {"stacks": "0 of 10", "cells_of_the_glass": "0 of 6"}, "definitions": "The barrier for holes is the channel's valence edge less the insulator's, and that for electrons is the insulator's conduction edge less the channel's. By our own rule, the glass's valence edge passes over one filled level for every 20 anions, which in oxides usually puts it 0.2 to 0.7 eV under the highest, and with nitrogen can put it further. Its conduction edge passes over up to as many empty levels that are spread over fewer than ten atoms.", "run_times": ["r²SCAN and HSE06 on the channel's crystal in our DFT code (4 atoms): 11 s on 16 vCPUs (Intel Xeon).", "melt, quench and vibrations of the glass with PET-MAD, 6 runs (118 atoms): 1,729 to 2,228 s each on 4 vCPUs (AMD EPYC).", "r²SCAN relaxation of the glass in our DFT code, 6 runs (118 atoms): 76 to 259 s each on 16 vCPUs (AMD EPYC, Intel Xeon).", "levels of the glass in our DFT code, once with HSE06 and twice with dielectric-dependent PBE0, 6 runs (118 atoms): 146 to 494 s each on 16 vCPUs (AMD EPYC, Intel Xeon).", "melt and quench of the insulator on the channel with PET-MAD, 10 runs (302 atoms): 1,035 to 1,381 s each on 16 vCPUs (AMD EPYC, Intel Xeon).", "r²SCAN relaxation of the stack in our DFT code, 10 runs (392 atoms): 375 to 962 s each on 16 vCPUs (AMD EPYC, Intel Xeon)."]}